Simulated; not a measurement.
{"material": "amorphous Zr₀.₈Al₀.₂O₁.₃₈N₀.₃₅ on GaN", "family": "amorphous insulators on GaN and silicon carbide", "design": {"channel": "GaN", "host": "Zr", "guest": "Al", "share": 0.2, "nitrogen": 0.2}, "what": "one cell of amorphous Zr₀.₈Al₀.₂O₁.₃₈N₀.₃₅", "formula": "Al8Zr32N14O55", "method": "Quenched from the melt with the learned potential PET-MAD, which also gave the vibrations, and relaxed with its cell in r²SCAN (our DFT code). The gap with vibrations is from one snapshot, so its difference from the gap at rest is noisy. A gap is at Γ. It passes over one filled level for every 20 anions, and up to as many empty ones that are spread over fewer than ten atoms. The optical permittivity is from r²SCAN in VASP.", "check_against_measurements": {"summary": "Barriers for holes were compared with 18 photoemission values from three groups, mostly of simple oxides on GaN. A change of insulator within one group's values was 0.63 eV off, against 1.03 eV for predicting no change, but among the metal oxides alone it was hardly better than predicting no change. Barriers for electrons failed the same check (1.6 eV off, no better than no change), and oxynitrides, the interface's own dipole and the other properties are unchecked.", "properties": {"barrier for holes": {"bar": "missed, with an error in a change of 0.63 eV, where 0.5 was allowed and predicting no change gives 1.03", "least_change_taken_as_resolved": "0.65 eV"}}, "failed": {"barrier for electrons": "an error in a change of 1.63 eV, against a bar of 0.50 and 1.60 for predicting no change"}}, "known_limit": "Against 12 measured cases on GaN and SiC, ten of this method's conduction edges were within about 0.8 eV, as often high as low. MgO's was about 3 eV too low, and that of an oxide of Al and Ti 1.5 eV too high. So a change in the barrier for electrons between insulators was no better than predicting none.", "caveats": ["By our own rule, a cell is partly crystallised if its cations' strongest Bragg peak is over half a perfect crystal's. Glassy ones have 0.15 to 0.4 of it, and some lie between.", "The hybrid's gaps of these glasses can miss those of real films by about 2 eV either way. Silica's is 9.9 eV against a measured 8.9 (Afanas'ev and Stesmans, 2000), and MgO's barriers on GaN are 2.3 eV for holes and 0.1 for electrons, against a measured 1.2 and 2.8 (Supardan and colleagues, 2019)."], "quench_ps": 13.8, "partly_crystallised": false, "density_g_cm3": 4.942, "optical_permittivity_zz": 4.743, "gap_ev": {"r2scan": 3.373, "hse06": 4.214, "dielectric_dependent_pbe0": 4.644, "dielectric_dependent_pbe0_with_vibrations": 4.483}, "cations": {"Al": {"anions_around": 4.875, "median_bond_angstrom": 1.858}, "Zr": {"anions_around": 6.281, "median_bond_angstrom": 2.156}}, "largest_force_left_ev_angstrom": 0.033, "structure_from_learned_potential": {"lattice_angstrom": [[11.296, 0.0, 0.0], [0.0, 11.296, 0.0], [0.0, 0.0, 11.296]], "sites_fractional": [["Zr", 0.9467, 0.0622, 0.3458], ["O", 0.5719, 0.5164, 0.6972], ["N", 0.7781, 0.0742, 0.0173], ["Zr", 0.1143, 0.8683, 0.7655], ["Zr", 0.193, 0.1305, 0.9236], ["Zr", 0.6172, 0.5056, 0.8719], ["O", 0.5675, 0.5872, 0.0362], ["Zr", 0.2524, 0.5014, 0.2119], ["Zr", 0.6556, 0.168, 0.1382], ["O", 0.029, 0.5467, 0.9016], ["Al", 0.2304, 0.1945, 0.4974], ["N", 0.4466, 0.9013, 0.8899], ["O", 0.3737, 0.659, 0.831], ["Zr", 0.2202, 0.9336, 0.4621], ["Zr", 0.4746, 0.729, 0.9669], ["Zr", 0.4701, 0.1361, 0.4404], ["Zr", 0.4818, 0.6627, 0.6595], ["O", 0.2318, 0.7676, 0.4081], ["Zr", 0.9938, 0.8541, 0.0645], ["O", 0.3353, 0.1016, 0.5725], ["O", 0.7703, 0.5798, 0.9386], ["O", 0.711, 0.8736, 0.5846], ["O", 0.8859, 0.4661, 0.3669], ["Zr", 0.5997, 0.3573, 0.6184], ["O", 0.6625, 0.4352, 0.3135], ["O", 0.0564, 0.5455, 0.5606], ["Al", 0.2951, 0.9105, 0.974], ["O", 0.1394, 0.3652, 0.2731], ["O", 0.4638, 0.3364, 0.465], ["N", 0.7319, 0.9365, 0.8114], ["N", 0.5795, 0.9937, 0.1378], ["O", 0.5447, 0.1667, 0.9792], ["O", 0.0783, 0.9307, 0.3441], ["O", 0.4775, 0.8374, 0.6152], ["Zr", 0.7751, 0.766, 0.8666], ["O", 0.5822, 0.3346, 0.1105], ["O", 0.0597, 0.8128, 0.5391], ["N", 0.9392, 0.3897, 0.7349], ["O", 0.6232, 0.8586, 0.3367], ["Zr", 0.2219, 0.2148, 0.1925], ["O", 0.9455, 0.263, 0.4708], ["O", 0.2617, 0.5882, 0.0613], ["N", 0.242, 0.9878, 0.8278], ["Zr", 0.2026, 0.6147, 0.8959], ["Zr", 0.1952, 0.6683, 0.5648], ["O", 0.6426, 0.8014, 0.0188], ["N", 0.3466, 0.573, 0.5782], ["Zr", 0.8838, 0.8324, 0.5659], ["O", 0.9464, 0.8464, 0.8838], ["Al", 0.5877, 0.8441, 0.4892], ["O", 0.3938, 0.5185, 0.3067], ["O", 0.8666, 0.0289, 0.509], ["Al", 0.7141, 0.6444, 0.0741], ["O", 0.3767, 0.9719, 0.3678], ["O", 0.5672, 0.0091, 0.5037], ["Zr", 0.0432, 0.3643, 0.8888], ["N", 0.1272, 0.6834, 0.7368], ["O", 0.2072, 0.3447, 0.5226], ["O", 0.7181, 0.4471, 0.5285], ["O", 0.6758, 0.346, 0.788], ["N", 0.8859, 0.2908, 0.9575], ["O", 0.1124, 0.2586, 0.036], ["Zr", 0.0496, 0.4245, 0.4202], ["O", 0.8546, 0.7041, 0.7063], ["O", 0.3341, 0.2359, 0.9047], ["O", 0.1095, 0.0984, 0.5045], ["O", 0.8404, 0.7614, 0.0582], ["O", 0.0606, 0.7413, 0.1733], ["Zr", 0.5993, 0.0035, 0.9323], ["Zr", 0.975, 0.5686, 0.722], ["Zr", 0.8806, 0.0272, 0.8631], ["Zr", 0.0451, 0.7441, 0.3463], ["N", 0.8114, 0.1937, 0.2518], ["O", 0.2532, 0.8674, 0.6299], ["Al", 0.3475, 0.4147, 0.5502], ["Zr", 0.3958, 0.9687, 0.7186], ["O", 0.7117, 0.6674, 0.2264], ["Al", 0.4524, 0.2944, 0.0157], ["O", 0.6684, 0.2116, 0.5284], ["Zr", 0.9281, 0.1757, 0.09], ["O", 0.1272, 0.5768, 0.3466], ["O", 0.2953, 0.1823, 0.3568], ["O", 0.6018, 0.692, 0.8207], ["Al", 0.3509, 0.3634, 0.817], ["Zr", 0.4112, 0.9606, 0.1921], ["O", 0.0227, 0.036, 0.9962], ["Zr", 0.498, 0.3792, 0.2689], ["O", 0.091, 0.2048, 0.7871], ["N", 0.2839, 0.0489, 0.0856], ["O", 0.8838, 0.9408, 0.2164], ["O", 0.1666, 0.8095, 0.9532], ["O", 0.6011, 0.6789, 0.499], ["O", 0.4095, 0.3437, 0.6768], ["O", 0.3727, 0.817, 0.0957], ["Zr", 0.9886, 0.1525, 0.6359], ["O", 0.2189, 0.4406, 0.8346], ["O", 0.5372, 0.1906, 0.2872], ["O", 0.5475, 0.0721, 0.7397], ["Zr", 0.7824, 0.3151, 0.3945], ["Zr", 0.6923, 0.0448, 0.6357], ["Al", 0.8217, 0.3032, 0.8085], ["N", 0.9885, 0.988, 0.7051], ["N", 0.8713, 0.7242, 0.4212], ["O", 0.4655, 0.4141, 0.91], ["Zr", 0.713, 0.8686, 0.1911], ["O", 0.8224, 0.1598, 0.7324], ["N", 0.348, 0.3399, 0.1457], ["O", 0.0522, 0.1476, 0.2343], ["Zr", 0.7318, 0.5998, 0.3965]]}, "structure_after_r2scan": {"lattice_angstrom": [[11.195, -0.407, 0.585], [-0.407, 11.413, 0.015], [0.585, 0.015, 11.12]], "sites_fractional": [["Zr", 0.9693, 0.046, 0.3612], ["O", 0.5869, 0.5044, 0.7074], ["N", 0.768, 0.0519, 0.0361], ["Zr", 0.1095, 0.8856, 0.7583], ["Zr", 0.177, 0.1244, 0.8906], ["Zr", 0.6216, 0.5094, 0.8868], ["O", 0.5474, 0.5857, 0.0502], ["Zr", 0.2731, 0.4925, 0.1965], ["Zr", 0.6476, 0.1795, 0.1311], ["O", 0.0209, 0.5454, 0.9023], ["Al", 0.2377, 0.2267, 0.4236], ["N", 0.4489, 0.8876, 0.884], ["O", 0.3674, 0.6668, 0.8272], ["Zr", 0.2108, 0.9587, 0.4696], ["Zr", 0.4515, 0.718, 0.983], ["Zr", 0.4728, 0.1137, 0.4433], ["Zr", 0.4936, 0.6372, 0.6667], ["O", 0.215, 0.7671, 0.4185], ["Zr", 0.9887, 0.8631, 0.0638], ["O", 0.3144, 0.1109, 0.5388], ["O", 0.7661, 0.5996, 0.9527], ["O", 0.6903, 0.8549, 0.6], ["O", 0.8922, 0.4581, 0.364], ["Zr", 0.6049, 0.3365, 0.6576], ["O", 0.6557, 0.4172, 0.3367], ["O", 0.0804, 0.5663, 0.5442], ["Al", 0.2923, 0.9151, 0.9691], ["O", 0.1766, 0.3364, 0.3165], ["O", 0.3914, 0.3121, 0.4317], ["N", 0.7363, 0.9472, 0.8057], ["N", 0.5521, 0.005, 0.1381], ["O", 0.5521, 0.1731, 0.9718], ["O", 0.0827, 0.9192, 0.3455], ["O", 0.4471, 0.791, 0.5979], ["Zr", 0.7685, 0.776, 0.8729], ["O", 0.5919, 0.3479, 0.0954], ["O", 0.038, 0.8721, 0.5895], ["N", 0.9685, 0.3843, 0.7253], ["O", 0.6417, 0.8733, 0.3403], ["Zr", 0.2196, 0.2029, 0.1547], ["O", 0.9408, 0.2673, 0.4756], ["O", 0.289, 0.6099, 0.0557], ["N", 0.2594, 0.9866, 0.8191], ["Zr", 0.1931, 0.6316, 0.9033], ["Zr", 0.2431, 0.6877, 0.5741], ["O", 0.6227, 0.7996, 0.0344], ["N", 0.3521, 0.5521, 0.5887], ["Zr", 0.8675, 0.8159, 0.5657], ["O", 0.9418, 0.8627, 0.8732], ["Al", 0.5845, 0.8294, 0.4886], ["O", 0.4033, 0.5251, 0.2904], ["O", 0.8515, 0.0034, 0.5078], ["Al", 0.6908, 0.6562, 0.0901], ["O", 0.3862, 0.9545, 0.3791], ["O", 0.5441, 0.9879, 0.5401], ["Zr", 0.0527, 0.3707, 0.8919], ["N", 0.133, 0.6912, 0.7367], ["O", 0.1813, 0.3301, 0.5439], ["O", 0.7236, 0.4227, 0.5448], ["O", 0.6968, 0.3531, 0.8077], ["N", 0.8981, 0.2443, 0.933], ["O", 0.1014, 0.2652, 0.0341], ["Zr", 0.0515, 0.425, 0.425], ["O", 0.8552, 0.6952, 0.7156], ["O", 0.3286, 0.2317, 0.9228], ["O", 0.1044, 0.1149, 0.4789], ["O", 0.821, 0.7861, 0.0664], ["O", 0.045, 0.7473, 0.1683], ["Zr", 0.588, 0.0059, 0.9293], ["Zr", 0.9866, 0.5754, 0.7167], ["Zr", 0.883, 0.052, 0.8626], ["Zr", 0.0613, 0.7212, 0.3373], ["N", 0.7959, 0.209, 0.2394], ["O", 0.2578, 0.8797, 0.6202], ["Al", 0.3334, 0.3955, 0.5608], ["Zr", 0.4147, 0.9456, 0.7134], ["O", 0.7091, 0.637, 0.2388], ["Al", 0.4583, 0.2932, 0.006], ["O", 0.6407, 0.2011, 0.5266], ["Zr", 0.9249, 0.1622, 0.1048], ["O", 0.1236, 0.5554, 0.2987], ["O", 0.2833, 0.1248, 0.3048], ["O", 0.5992, 0.6854, 0.8303], ["Al", 0.3319, 0.3535, 0.8238], ["Zr", 0.3756, 0.9776, 0.1968], ["O", 0.0239, 0.0375, 0.9948], ["Zr", 0.5, 0.382, 0.2653], ["O", 0.1676, 0.2688, 0.7765], ["N", 0.2646, 0.046, 0.0701], ["O", 0.8953, 0.9646, 0.208], ["O", 0.1563, 0.8148, 0.9505], ["O", 0.6132, 0.6662, 0.4989], ["O", 0.4099, 0.3321, 0.6756], ["O", 0.3507, 0.8318, 0.098], ["Zr", 0.0411, 0.212, 0.6406], ["O", 0.2283, 0.4584, 0.8714], ["O", 0.5334, 0.1974, 0.2862], ["O", 0.5501, 0.0744, 0.7519], ["Zr", 0.7813, 0.3047, 0.4002], ["Zr", 0.7003, 0.0345, 0.6349], ["Al", 0.8354, 0.2959, 0.7992], ["N", 0.0491, 0.066, 0.7499], ["N", 0.8892, 0.7074, 0.4287], ["O", 0.4652, 0.4078, 0.8965], ["Zr", 0.7064, 0.909, 0.1723], ["O", 0.8336, 0.1639, 0.7111], ["N", 0.3563, 0.3381, 0.1414], ["O", 0.0457, 0.1575, 0.2351], ["Zr", 0.7405, 0.5795, 0.3955]]}, "run_times": ["r²SCAN and HSE06 on the channel's crystal in our DFT code (4 atoms): 11 s on 16 vCPUs (Intel Xeon).", "melt, quench and vibrations of the glass with PET-MAD, 6 runs (109 atoms): 1,829 to 2,073 s each on 4 vCPUs (AMD EPYC).", "r²SCAN relaxation of the glass in our DFT code, 6 runs (109 atoms): 206 to 485 s each on 16 vCPUs (AMD EPYC, Intel Xeon).", "levels of the glass in our DFT code, once with HSE06 and twice with dielectric-dependent PBE0, 6 runs (109 atoms): 236 to 750 s each on 16 vCPUs (AMD EPYC, Intel Xeon).", "melt and quench of the insulator on the channel with PET-MAD, 10 runs (288 atoms): 1,097 to 1,921 s each on 16 vCPUs (AMD EPYC, Intel Xeon).", "r²SCAN relaxation of the stack in our DFT code, 10 runs (378 atoms): 381 to 958 s each on 16 vCPUs (AMD EPYC, Intel Xeon)."]}